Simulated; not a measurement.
{"guest": "Cl", "face": "NbSi₂(10-12)", "about": "Cl in place of Nb, from the face inwards. That bears on whether it gathers at the face of a growing film of NbSi2, or is buried in it. The face was cut from the crystal with a = 4.81, c = 6.61 Å, with Si outermost.", "method": "Plane-wave PAW DFT in VASP 6.6.1, with its usual datasets at 450 eV. rev-vdW-DF2 made the structures, from the proposals of the learned potential PET-MAD. RPBE, BEEF-vdW and r²SCAN+rVV10 are single points on those, with all lengths scaled to each one's own lattice. The face is an ideal one, in a small cell with no other defect, and energies are electronic unless they say otherwise. The slab is Nb24Si52, 10.2 Å thick with its lowest 24 atoms held, in a cell of 1.02 nm² by 23.9 Å. Its k-mesh is 2×2 shifted for structures and 4×3 shifted for energies, which are extrapolated from a Gaussian smearing of 0.2 eV, and have a dipole correction. The slab's runs have no spin, and each state was tested for a magnet from one start in rev-vdW-DF2. As the clean slab relaxed, an atom moved by 0.39 Å from the ideal cut. Against rev-vdW-DF2's, lengths are +0.5% in RPBE, +0.0% in BEEF-vdW, -0.4% in r²SCAN+rVV10. The guest is counted from HCl less ½ H2, in the gas, and the atom that it replaces from solid Nb, which needn't be in equilibrium with this compound.", "search": "One Nb atom was replaced in each of 4 of its planes. At each site, PET-MAD relaxed 32 starts up to 1.5 Å off the site, and DFT the lowest one or two that stayed within 2.4 Å of it and left the other atoms on theirs. Any structure in which whole planes of the film had slid was set aside, even if lower, since these values are for the unfaulted film. The guest may be lower between the atoms, on top of the face, or where a neighbour has filled the site, none of which is sought here, and nor is any barrier.", "known_errors": ["Our check against measurements, mostly quoted ones, had only lone atoms in pure metals, with no halogen and only two on a lattice site. It added the interstitials' zero-point energies. For the deepest H's energy against the enthalpy of solution in the bulk, in 14 cases (H), rev-vdW-DF2 was off by a mean 0.11 eV (24% of their mean size), and by 21% in the changes between them, which met our mark. The first figure is 42% in RPBE, 52% in BEEF-vdW and 23% in r²SCAN+rVV10. For the face's state against the deepest, beside the enthalpy of segregation, in 15 cases (C, S, Si and H), rev-vdW-DF2 was off by a mean 0.29 eV (23% of their mean size), and by 56% in the changes between them, which missed our mark. The first figure is 25% in RPBE, 25% in BEEF-vdW and 30% in r²SCAN+rVV10. Those on a lattice site were off by 0.70 eV (50%) and 0.75 eV (79%), against measurements that we had marked beforehand as weak.", "In random samples, the differences between a case's states and tops moved by a mean 0.01 eV (1% of their mean size) and at most 0.10 eV, in 174 cases, with two more k-points each way in rev-vdW-DF2. Lone atoms' formation energies then moved by a mean 0.01 eV (1% of their mean size) and at most 0.14 eV, in 171 cases. The Bader charges' grid wasn't tested.", "Our DFT code, a second code with its own datasets, differed on the energies between states and tops by a mean 0.02 eV (1% of their mean size) and at most 0.14 eV, in 122 cases, and in r²SCAN+rVV10 by a mean 0.02 eV (1% of their mean size) and at most 0.15 eV, in 122 cases. It didn't repeat the formation energies.", "On lattice sites, a larger slab moved those differences in rev-vdW-DF2 by a mean 0.11 eV (13% of their mean size) and at most 0.53 eV, in 18 cases, and the formation energies by a mean 0.09 eV (5% of their mean size) and at most 0.59 eV, in 20 cases.", "Between the atoms, a larger slab moved those differences in rev-vdW-DF2 by a mean 0.08 eV (4% of their mean size) and at most 0.37 eV, in 9 cases, and the formation energies by a mean 0.05 eV (4% of their mean size) and at most 0.20 eV, in 9 cases.", "With three times the starts, on the same potential, 1 of 119 states and 1 of 15 tops were new or over 0.05 eV lower."], "sites": [{"site_under_the_outermost_atoms_Å": 0.7, "outcome": "No minimum was found with the guest on that site. DFT's starts ended 3 with the guest over 2.4 Å from the site."}, {"site_under_the_outermost_atoms_Å": 1.2, "the_guest_lies": "beside or over the vacancy, rather than in it", "formation_energy_eV": {"rev-vdW-DF2": 1.67, "RPBE": 2.21, "BEEF-vdW": 1.89, "r²SCAN+rVV10": 2.0, "range": "0.54 eV, 28% of their mean size", "signs": "agree"}, "energy_over_that_at_4.1_Å_eV": {"rev-vdW-DF2": -3.7, "RPBE": -3.9, "BEEF-vdW": -4.08, "r²SCAN+rVV10": -4.06, "range": "0.38 eV, 10% of their mean size", "signs": "agree"}, "in_rev-vdW-DF2": {"move_off_the_site_Å": 2.07, "height_over_the_clean_face's_outermost_atoms_Å": 0.41, "nearest_neighbours_Å": {"Si": [2.38], "Nb": [2.77]}, "bader_charge_e": -0.65, "largest_move_of_a_film_atom_Å": 1.24, "it_and_its_neighbours_Å": "Cl 0.00 0.00 0.41; Si -2.16 0.23 -0.56; Nb 1.20 -1.68 -1.44"}}, {"site_under_the_outermost_atoms_Å": 3.3, "the_guest_lies": "beside or over the vacancy, rather than in it", "formation_energy_eV": {"rev-vdW-DF2": 4.95, "RPBE": 5.69, "BEEF-vdW": 5.52, "r²SCAN+rVV10": 5.58, "range": "0.74 eV, 14% of their mean size", "signs": "agree"}, "energy_over_that_at_4.1_Å_eV": {"rev-vdW-DF2": -0.42, "RPBE": -0.43, "BEEF-vdW": -0.45, "r²SCAN+rVV10": -0.48, "range": "0.06 eV, 13% of their mean size", "signs": "agree"}, "in_rev-vdW-DF2": {"move_off_the_site_Å": 1.17, "height_over_the_clean_face's_outermost_atoms_Å": -2.54, "nearest_neighbours_Å": {"Si": [2.4, 2.61, 2.66, 2.67], "Nb": [2.56]}, "bader_charge_e": -0.74, "largest_move_of_a_film_atom_Å": 1.39, "it_and_its_neighbours_Å": "Cl 0.00 0.00 -2.54; Si 0.09 -1.04 -0.38; Nb -1.08 -2.01 -3.71; Si 2.59 -0.17 -2.34; Si -2.63 -0.29 -2.29; Si 1.28 -0.98 -4.66"}}, {"site_under_the_outermost_atoms_Å": 4.1, "the_guest_lies": "beside or over the vacancy, rather than in it", "formation_energy_eV": {"rev-vdW-DF2": 5.37, "RPBE": 6.12, "BEEF-vdW": 5.97, "r²SCAN+rVV10": 6.06, "range": "0.75 eV, 13% of their mean size", "signs": "agree"}, "in_rev-vdW-DF2": {"move_off_the_site_Å": 0.94, "height_over_the_clean_face's_outermost_atoms_Å": -3.46, "nearest_neighbours_Å": {"Si": [2.44, 2.52, 2.56, 2.58, 2.79], "Nb": [2.5]}, "bader_charge_e": -0.78, "largest_move_of_a_film_atom_Å": 0.76, "it_and_its_neighbours_Å": "Cl 0.00 0.00 -3.46; Si 0.01 -1.81 -5.10; Nb 1.20 0.48 -1.32; Si -2.46 -0.51 -3.27; Si -1.15 1.66 -1.88; Si 0.06 -1.85 -1.66; Si 2.73 -0.51 -3.23"}}], "doubts": ["Some of these results are doubtful; see the notes after them."], "notes_on_the_results": {"doubts": ["The state at 1.2 Å has one of the film's atoms 1.2 Å off its site, so its energy includes that rearrangement.", "The state at 1.2 Å isn't the lowest that was found. A structure with the guest over 2.4 Å from the site lies 0.36 eV lower, in rev-vdW-DF2 on the structures' mesh, and such structures weren't sought for themselves.", "The state at 3.3 Å has one of the film's atoms 1.4 Å off its site, so its energy includes that rearrangement.", "The state at 3.3 Å isn't the lowest that was found. A structure with one of the film's atoms moved by over 1.5 Å lies 0.33 eV lower, in rev-vdW-DF2 on the structures' mesh, and such structures weren't sought for themselves."]}, "run_times": ["rev-vdW-DF2 single points on a crystal at several volumes in VASP, 2 runs (1 to 9 atoms): 382 to 774 s each on 16 vCPUs (AMD EPYC).", "RPBE single points on a crystal at several volumes in VASP, 2 runs (1 to 9 atoms): 25 to 153 s each on 16 vCPUs (AMD EPYC, Intel Xeon).", "BEEF-vdW single points on a crystal at several volumes in VASP, 2 runs (1 to 9 atoms): 380 to 795 s each on 16 vCPUs (AMD EPYC).", "r²SCAN+rVV10 single points on a crystal at several volumes in VASP, 2 runs (1 to 9 atoms): 96 to 637 s each on 16 vCPUs (AMD EPYC).", "a search with the learned potential PET-MAD, 5 runs (76 atoms): 61 to 120 s each on 16 vCPUs (AMD EPYC).", "rev-vdW-DF2 relaxation of a slab in VASP, with the learned potential PET-MAD choosing the steps, 13 runs (76 atoms): 739 to 2,117 s each on 16 vCPUs (AMD EPYC, Intel Xeon).", "rev-vdW-DF2 single point on a slab in VASP, with Bader's charges by critic2, 5 runs (76 atoms): 550 to 954 s each on 16 vCPUs (AMD EPYC, Intel Xeon).", "RPBE, BEEF-vdW and r²SCAN+rVV10 single points on a slab in VASP, 4 runs (76 atoms): 3,279 to 5,394 s each on 16 vCPUs (AMD EPYC, Intel Xeon).", "rev-vdW-DF2 test for spin in VASP, 4 runs (76 atoms): 903 to 1,168 s each on 16 vCPUs (AMD EPYC, Intel Xeon).", "rev-vdW-DF2 relaxation of a molecule, and its single points in four functionals, in VASP, 2 runs (2 atoms): 132 to 182 s each on 16 vCPUs (AMD EPYC)."]}